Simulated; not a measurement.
{"material": "Pt₇Cu on ZnO(000-1)", "family": "contacts to zinc oxide and gallium oxide", "design": {"semiconductor": "ZnO", "face": "(000-1)", "contact": "Pt7Cu"}, "name": "Pt₇Cu on ZnO(000-1)", "semiconductor": "ZnO", "semiconductor_face": "(000-1)", "contact": "Pt7Cu", "contact_structure": "relaxed from COD 9017665", "contact_space_group": "Fm-3m", "spin": "none, so any magnetic order is left out", "terminating_element": null, "segregated_element": null, "method": "Periodic cells of alternating semiconductor and contact, each with two interfaces and its own orientation of the contact, which takes the strain. The learned potential PET-MAD chose each cell's endings and arrangement. Our DFT code then relaxed all but the semiconductor's middle in r²SCAN (PAW, 480 eV). A barrier joins r²SCAN's Fermi level to the bulk's HSE06 band edges through the electrostatic potential in that middle, with spin–orbit coupling in the valence edge. It is the named face's, and the interface energy is the mean of that face's and the opposite one's. The interface energy is against the bulk semiconductor and the strained contact, whose strain energy is the learned potential's, at the chemical potentials given, which are in the middle of any range that is left free, and against the pure element for any added atoms. That with no reservoir has each cell at the potentials that favour it least, of those that the two crystals allow. A relaxation has settled once its forces are under 0.12 eV/Å and the next step promises under 0.03 eV, or once they are under 0.35 eV/Å and two steps have gained under 0.03 eV.", "check_against_measurements": {"summary": "This method failed its comparison with measurements on such contacts. Against published electron barriers of 28 contacts on ZnO and β-Ga₂O₃, it was 0.57 eV off (root mean square), and 0.28 eV too low on average. The difference between two contacts was 0.75 eV off, which is worse than the 0.25 eV of predicting none, as it makes barriers vary with the metal far more than measured ones do. Compounds and interface energies are unchecked. That comparison came before the search was made to favour stoichiometric faces, and a rerun of most of its cases was still worse than predicting none. The calculated gaps of ZnO and β-Ga₂O₃ are only 2.50 and 4.19 eV, against a measured 3.35 (as quoted in Allen's thesis, University of Canterbury, 2008) and 4.88 (as quoted by Mock et al., Physical Review B 96, 245205, 2017), so hole barriers are probably too low. So these values are this method's, and aren't known to be a real contact's.", "properties": {}}, "notes": ["with one cell, the barrier is that of the arrangement found, and another search could give a different one", "on this polar face the barrier is rough, as the potential's slope in the semiconductor's middle is followed in a straight line to the face", "every interface is clean and at 0 K; the search lets the outer 3 to 4 Å of each crystal mix, which for a reactive metal can take up most or all of the contact, as that may be only 11 Å thick", "the search is short and can miss the lowest arrangement, and the barriers have no image lowering or band bending", "the k-mesh is shifted to leave out the zone's centre, so states at a band's very edge aren't sampled; a negative barrier means that the Fermi level lies in the band, and its size is rough", "VASP supplied the band edges' small steps from the k-mesh to the true extrema, and the spin–orbit shift", "in choosing the cells, any more or less O than a stoichiometric face has was priced at whichever end of the semiconductor's range of chemical potentials favours it least", "the search could add or remove outer atoms, so the element that meets the contact needn't be the one that usually ends this face"], "electron_barrier_eV": 0.46, "hole_barrier_eV": 2.04, "hse06_band_gap_eV": 2.5, "interface_energy_J_per_m2": 1.51, "interface_energy_with_no_reservoir_J_per_m2": 1.57, "values_are": "means over the cells", "cells_without_a_result": 0, "barrier_standard_error_eV": 0.27, "barrier_standard_error_is": "from the 0.27 eV by which such a contact's cells usually scatter", "chemical_potentials_against_the_elements_eV": {"Zn": -1.64, "O": -1.64, "Pt": -0.05, "Cu": -0.36}, "cells": [{"contact_face": "(111)", "contact_strains_percent": [1.6, 1.6], "area_angstrom2": 27.3, "formula": "Cu3O27Pt25Zn27", "electron_barrier_eV": 0.46, "hole_barrier_eV": 2.04, "interface_energy_J_per_m2": 1.51, "rough_electron_barrier_at_the_opposite_face_eV": 0.96, "k_mesh": [6, 6, 1], "largest_force_eV_per_angstrom": 0.087, "relaxation_settled": true, "thickest_mixed_layer_angstrom": 0.0, "contact_atoms": 28, "contact_atoms_over_3.6_angstrom_from_the_semiconductors": 20, "structure_from_the_learned_potential": {"lattice_angstrom": [[4.858, 2.805, 0.0], [-4.858, 2.805, 0.0], [0.862, -1.207, 39.314]], "species": ["Pt", "Pt", "Pt", "Cu", "Pt", "Pt", "Pt", "Pt", "Zn", "Zn", "Zn", "O", "O", "O", "Zn", "Zn", "Zn", "O", "O", "O", "Zn", "Zn", "Zn", "O", "O", "O", "Zn", "Zn", "Zn", "O", "O", "O", "Zn", "Zn", "Zn", "O", "O", "O", "Zn", "Zn", "Zn", "O", "O", "O", "Zn", "Zn", "Zn", "O", "O", "O", "Zn", "Zn", "Zn", "O", "O", "O", "Zn", "O", "Zn", "Zn", "O", "O", "Pt", "Pt", "Pt", "Pt", "Cu", "Pt", "Pt", "Pt", "Pt", "Pt", "Pt", "Pt", "Cu", "Pt", "Pt", "Pt", "Pt", "Pt", "Pt", "Pt"], "cartesian_positions_angstrom": [[-0.781, 1.407, -15.417], [-3.206, 2.8, -15.418], [1.649, 2.798, -15.4], [-0.793, 4.184, -15.383], [0.003, 5.563, -13.214], [-2.384, 4.201, -13.131], [0.009, 2.786, -13.131], [2.436, 4.202, -13.125], [-1.617, 2.816, -10.862], [1.627, 2.812, -10.863], [-4.852, 2.819, -10.671], [0.004, 3.732, -10.121], [-1.63, 0.959, -10.116], [-3.217, 3.762, -10.116], [0.002, 3.734, -8.138], [1.633, 0.95, -8.134], [-1.629, 0.95, -8.133], [0.003, 0.008, -7.531], [1.622, 2.814, -7.502], [-1.616, 2.814, -7.502], [-1.619, 2.809, -5.526], [0.0, 0.004, -5.548], [1.62, 2.809, -5.527], [1.618, 0.938, -4.906], [-1.616, 0.938, -4.906], [0.001, 3.748, -4.906], [1.619, 0.935, -2.929], [-1.619, 0.935, -2.929], [0.0, 3.74, -2.929], [-1.619, 2.805, -2.296], [0.0, 0.0, -2.296], [1.619, 2.805, -2.296], [-1.619, 2.805, -0.316], [0.0, 0.0, -0.316], [1.619, 2.805, -0.316], [1.619, 0.935, 0.316], [-1.619, 0.935, 0.316], [0.0, 3.74, 0.316], [1.619, 0.935, 2.296], [-1.619, 0.935, 2.296], [0.0, 3.74, 2.296], [-1.619, 2.805, 2.929], [0.0, 0.0, 2.929], [1.619, 2.805, 2.929], [-1.624, 2.798, 4.891], [-0.005, -0.008, 4.913], [1.615, 2.8, 4.912], [1.624, 0.926, 5.53], [-1.623, 0.939, 5.534], [-0.014, 3.728, 5.538], [-3.208, 3.707, 7.503], [-1.629, 0.964, 7.51], [-0.042, 3.71, 7.514], [1.611, 2.791, 8.07], [-0.006, -0.006, 8.068], [-1.627, 2.794, 8.274], [1.608, 2.77, 10.02], [0.081, 3.787, 10.672], [-4.858, 2.806, 10.017], [-1.624, 2.787, 10.305], [3.223, 3.619, 10.694], [1.535, 0.961, 10.73], [3.196, 2.884, 12.758], [0.797, 1.313, 12.802], [0.651, 4.067, 12.748], [-1.746, 2.79, 13.022], [-3.214, 2.966, 15.11], [-0.792, 4.418, 15.03], [-0.628, 1.562, 15.071], [1.693, 3.065, 15.031], [0.089, 0.21, 17.281], [-2.325, 1.628, 17.266], [0.095, 3.035, 17.273], [2.514, 1.631, 17.266], [3.323, 3.004, 19.476], [0.909, 1.603, 19.493], [-1.532, 2.992, 19.489], [0.882, 4.406, 19.494], [1.7, 2.988, 21.703], [-0.73, 4.391, 21.705], [-3.155, 2.989, 21.694], [-0.728, 1.583, 21.692]]}, "structure_relaxed_in_r2scan": {"lattice_angstrom": [[4.858, 2.805, 0.0], [-4.858, 2.805, 0.0], [0.823, -1.218, 39.312]], "species": ["Pt", "Pt", "Pt", "Cu", "Pt", "Pt", "Pt", "Pt", "Zn", "Zn", "Zn", "O", "O", "O", "Zn", "Zn", "Zn", "O", "O", "O", "Zn", "Zn", "Zn", "O", "O", "O", "Zn", "Zn", "Zn", "O", "O", "O", "Zn", "Zn", "Zn", "O", "O", "O", "Zn", "Zn", "Zn", "O", "O", "O", "Zn", "Zn", "Zn", "O", "O", "O", "Zn", "Zn", "Zn", "O", "O", "O", "Zn", "O", "Zn", "Zn", "O", "O", "Pt", "Pt", "Pt", "Pt", "Cu", "Pt", "Pt", "Pt", "Pt", "Pt", "Pt", "Pt", "Cu", "Pt", "Pt", "Pt", "Pt", "Pt", "Pt", "Pt"], "cartesian_positions_angstrom": [[-0.786, 1.406, -15.408], [-3.204, 2.8, -15.419], [1.65, 2.799, -15.401], [-0.788, 4.186, -15.407], [-0.006, 5.564, -13.21], [-2.389, 4.202, -13.148], [-0.002, 2.796, -13.146], [2.422, 4.199, -13.114], [-1.622, 2.802, -10.892], [1.629, 2.807, -10.891], [-4.857, 2.804, -10.652], [0.001, 3.712, -10.114], [-1.633, 0.948, -10.101], [-3.218, 3.756, -10.113], [0.002, 3.723, -8.145], [1.636, 0.947, -8.144], [-1.632, 0.946, -8.136], [0.003, 0.001, -7.53], [1.62, 2.807, -7.494], [-1.618, 2.809, -7.494], [-1.619, 2.807, -5.526], [0.001, 0.001, -5.553], [1.62, 2.806, -5.526], [1.616, 0.934, -4.902], [-1.614, 0.934, -4.902], [0.001, 3.746, -4.901], [1.619, 0.935, -2.929], [-1.619, 0.935, -2.929], [0.0, 3.74, -2.929], [-1.619, 2.805, -2.296], [0.0, 0.0, -2.296], [1.619, 2.805, -2.296], [-1.619, 2.805, -0.316], [0.0, 0.0, -0.316], [1.619, 2.805, -0.316], [1.619, 0.935, 0.316], [-1.619, 0.935, 0.316], [0.0, 3.74, 0.316], [1.619, 0.935, 2.296], [-1.619, 0.935, 2.296], [0.0, 3.74, 2.296], [-1.619, 2.805, 2.929], [0.0, 0.0, 2.929], [1.619, 2.805, 2.929], [-1.621, 2.8, 4.889], [-0.004, -0.005, 4.914], [1.616, 2.801, 4.913], [1.626, 0.925, 5.53], [-1.623, 0.941, 5.533], [-0.012, 3.73, 5.537], [-3.202, 3.709, 7.505], [-1.626, 0.97, 7.509], [-0.041, 3.71, 7.515], [1.616, 2.793, 8.065], [-0.003, -0.004, 8.057], [-1.624, 2.795, 8.278], [1.613, 2.78, 10.02], [0.088, 3.793, 10.674], [-4.848, 2.805, 10.009], [-1.618, 2.798, 10.325], [3.237, 3.62, 10.692], [1.534, 0.969, 10.723], [3.181, 2.952, 12.757], [0.816, 1.334, 12.811], [0.647, 4.09, 12.778], [-1.73, 2.837, 13.026], [-3.222, 2.951, 15.111], [-0.758, 4.403, 15.057], [-0.666, 1.55, 15.065], [1.701, 3.007, 15.041], [0.092, 0.202, 17.276], [-2.32, 1.613, 17.266], [0.101, 3.017, 17.267], [2.518, 1.617, 17.264], [3.312, 3.002, 19.486], [0.887, 1.596, 19.483], [-1.536, 3.009, 19.481], [0.892, 4.405, 19.482], [1.681, 2.989, 21.693], [-0.748, 4.394, 21.696], [-3.171, 2.987, 21.684], [-0.745, 1.586, 21.685]]}}], "notes_on_the_results": {"notes": ["the search could add or remove atoms at the chemical potentials given, as if from a reservoir, and the interface energy includes what that gained; had the two crystals been their only source, with pure elements left over, the same cells would give 1.57 J/m², or less if those elements reacted in turn"]}, "run_times": ["structure search with the learned potential PET-MAD (82 atoms): 407 s on 16 vCPUs (AMD EPYC).", "r²SCAN relaxation in our DFT code (82 atoms): 142 s on 16 vCPUs (AMD EPYC).", "r²SCAN single point in our DFT code (82 atoms): 341 s on 16 vCPUs (Intel Xeon)."]}